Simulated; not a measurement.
{"formula": "Y4Sb3", "space_group": "I-43d", "property": "surface energy and work function", "of": {"face": "(2 1 1)", "terminations": ["half a plane of Y, with Y at 0.54 Å and Sb at 1.01 Å beneath it as cut", "half a plane of Y, with Y at 0.25 Å and Sb at 1.33 Å beneath it as cut"]}, "method": {"name": "r²SCAN+rVV10 on a slab", "program": "dft", "known_error": "In our r²SCAN tests on four faces of Fe and Ni, work functions were 0.25 to 1.0 eV too low, and Fe's mean surface energy matched measurement; other magnets' are untested."}, "notes": ["The slab was started in the crystal's magnetic order, and no other was tried at the face.", "The surface stress is rough: in our test on one face of a metal, it went from 0.8 to 1.9 N/m with the mesh and the thickness.", "The cut leaves half of one plane on each side, and a face that ends in a whole plane can have very different values.", "The cut breaks 19.3 Y–Sb (3.08 to 3.29 Å) and 8.7 Y–Y (3.52 Å) bonds per nm², for the two new faces together.", "The slab's two sides differ, so its energy and stress are their means, and any pair of numbers is in the order of the terminations.", "The slab is bare and stoichiometric. A learned potential (PET-OMat) chose its cut and starting positions, from which r²SCAN+rVV10 relaxed it, with its middle held. A reconstruction may have been missed, and no other thickness was tried.", "The values leave out spin–orbit coupling."], "caution": "The crystal's structure or ground state is in some doubt; see the notes after the results.", "values": {"mean_surface_energy_J_per_m2": 1.17, "work_function_eV": [2.74, 2.73], "mean_tensile_surface_stress_averaged_over_directions_N_per_m": 0.5, "outer_atoms_move_out_from_slab_middle_A": [{"Y": -0.41}, {"Y": -0.25}]}, "structure": {"cell": {"a": 9.19}, "sites": [["Y", "16c", 0.0724, 0.0724, 0.0724], ["Sb", "12a", 0.375, 0, 0.25]], "relaxed_in": "r²SCAN+rVV10", "starting_structure": "a calculated one from the Materials Project", "slab": {"atoms": 84, "thickness_A": 11.3, "surface_cell": {"a": 13.0, "b": 15.92, "gamma": 90.0}}}, "ground_state": {"method": "r²SCAN+rVV10", "program": "dft", "energy_above_hull_meV_per_atom": 34, "magnetic_order": "ferromagnetic"}, "notes_on_the_results": {"notes": ["Another cut of this face gives 1.17 J/m², as the mean of its two sides.", "The remaining notes are on the crystal's structure and ground state.", "DFT often gives a metal weak moments that the real one lacks, so this one's may not be real."]}, "run_times": {"this_property": ["The learned potential PET-OMat, first guess at the structure, which DFT may not use (14 atoms): 9 s on 4 vCPUs (Intel Xeon).", "The learned potential PET-OMat, screening and relaxations of candidate slabs, 3 runs (at most 96 atoms): from 50 s (1 face) to 2.4 min (8 faces) on 16 vCPUs (AMD EPYC), summing to 4.5 min.", "r²SCAN+rVV10 relaxation in a fixed cell, 6 runs (spin-polarised, cell with vacuum): from 3.2 min (42 atoms, 16 k-points, 5 steps) to 12 min (56 atoms, 15 k-points, 5 steps) on 16 vCPUs (AMD EPYC), summing to 42 min.", "r²SCAN+rVV10 relaxation in a fixed cell, 2 runs (84 atoms, spin-polarised, cell with vacuum): 5.2 min (8 k-points, 5 steps) and 8.1 min (9 k-points, 6 steps) on 32 vCPUs (AMD EPYC).", "r²SCAN+rVV10 single point, 14 runs (spin-polarised): from 2.0 min (14 atoms, 490 k-points) to 15 min (84 atoms, 18 k-points, cell with vacuum) on 16 vCPUs (AMD EPYC), summing to 99 min.", "Together these used 46 vCPU-hours.", "These runs were for 8 cuts of its faces together."]}}